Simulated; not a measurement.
{"formula": "AgTeAt", "space_group": "C2/m", "property": "refractive index and optical absorption", "method": {"name": "r²SCAN+rVV10 by independent particles, moved to HSE06's gap, without excitons, local fields, phonons or spin–orbit coupling", "program": "dft", "known_error": "In our test on PbTe, whose gap spin–orbit coupling nearly closes, this method falsely made it a solar cell of 28% efficiency."}, "notes": ["If p, d or f levels of Te and At form a band edge, spin–orbit coupling mixes them, which can shrink the spread between polarisations.", "The onsets share the error of HSE06's gap. We have no test against measurement on compounds of Po or At, and in our tests on 56 of Tl, Pb or Bi, HSE06 without spin–orbit coupling missed the measured gap by 0.5 eV on average, and was usually too wide.", "Coordinates of k are in the reciprocal axes of the conventional cell.", "The remaining notes are on the crystal's structure and ground state.", "Nearly all the compounds of At from which the hull is built are copies of like elements' compounds, so a missing competing phase is likelier than usual.", "Spin–orbit coupling, left out unless a result names it, is strong in At. In our r²SCAN tests it raised four astatides' formation energies by 0.2 eV per At atom, lowered KAtF₄'s by as much, and narrowed the astatides' gaps by up to 0.9 eV.", "r²SCAN+rVV10 puts Cu's and Ag's filled d levels too high, so such a compound's gap is typically 0.6 to 1.1 eV too narrow, and can close.", "With spin–orbit coupling a gap in r²SCAN+rVV10 is usually too narrow, so it needn't be nearer the real one than the gap without."], "caution": "Some of these results are doubtful; see the notes after them.", "values": {"refractive_index_at_long_wavelengths": 3.87, "electronic_permittivity": 15.0, "refractive_index_at_589_nm": 3.91, "refractive_index_at_589_nm_by_polarisation": {"along b": 3.42, "along c": 2.91, "perpendicular to the bc plane": 5.31}, "birefringence_at_long_wavelengths": 1.831, "birefringence_at_589_nm": 2.402, "abbe_number": null, "onset_of_direct_absorption_at_1_per_μm_eV": 0.75, "onset_above_band_gap_eV": 0.0, "onset_of_direct_absorption_at_10_per_μm_eV": 1.1, "direct_absorption_at_589_nm_per_μm": 40, "efficiency_of_an_ideal_solar_cell_0.5_μm_thick_by_direct_absorption_percent": 24.8}, "structure": {"cell": {"a": 13.084, "b": 4.278, "c": 8.233, "beta": 120.88}, "sites": [["Ag", "4i", 0.1346, 0, 0.0744], ["Te", "4i", 0.1623, 0, 0.4219], ["At", "4i", 0.4095, 0, 0.1955]], "relaxed_in": "r²SCAN+rVV10", "starting_structure": "a guess, made by putting other elements into another crystal's structure, with its cell estimated from like compounds, by learned potentials and a fit to DFT's volumes"}, "ground_state": {"method": "r²SCAN+rVV10", "program": "dft", "energy_above_hull_meV_per_atom": 25, "magnetic_order": "none"}, "notes_on_the_results": {"notes": ["Spin–orbit coupling takes much of HSE06's gap, so this spectrum, which lacks it, may be far from the real one.", "Every transition is moved up by 0.25 eV, which makes the least direct gap 0.75 eV, as in HSE06. That is also its band gap.", "The transition across r²SCAN+rVV10's least direct gap, at a point near k = (0.55, 0, −0.06), is allowed: its Kane energy 2|p|²/m is 2.07 eV, as a mean over polarisations.", "Some polarisation reaches 1 per μm at 0.75 eV, and at 1.08 eV all of them do, a spread of 0.33 eV. The first polarisation lies nearly perpendicular to the bc plane and the last at 6° from c, 89° apart.", "Up to 8 eV, the mean ε₂, smoothed by 0.1 eV, has peaks of 16 at 2.3 eV and 7.5 at 4.4 eV.", "Light of 589 nm lies above the direct gap, so the index there is the real part of a complex one, which we haven't tested and which can change fast with the wavelength. The mean index doesn't rise from 656 nm to 486, where it is 4.10 and 3.11, so it has no Abbe number.", "Sunlight (AM1.5G) offers 57.8 mA/cm² above the band gap of 0.75 eV, of which a film 500 nm thick on a mirror, with no reflection at its front, absorbs 57.4. With only the radiative loss of a perfect absorber with that gap, a film's efficiency would be 24.8%.", "Spin–orbit coupling, which is left out, narrows the least direct gap by 0.67 eV, and may move the onsets by as much. A solar cell's efficiency could be far from this one.", "Spin–orbit coupling may invert these bands, which would make this spectrum's edge false."]}, "run_times": {"this_property": ["HSE06 single point with band energies (6 atoms, 80 k-points, bands at 5 k-points): 46 s on 16 vCPUs (Intel Xeon).", "HSE06 single point (6 atoms, 80 k-points): 31 s on 16 vCPUs (Intel Xeon).", "r²SCAN+rVV10 single point with independent-particle optics, 2 runs (6 atoms, 192 k-points): 46 s (1 k-point for the optics, 11 empty bands) and 44 min (35 empty bands, k·p interpolation between the k-points) on 4 vCPUs (Intel Xeon).", "Together these used 3.3 vCPU-hours."]}}